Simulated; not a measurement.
{"material": "amorphous Ga₀.₆Zr₀.₄O₁.₇ on Si", "family": "amorphous insulators on silicon, germanium and other cubic channels", "design": {"channel": "Si", "host": "Ga", "guest": "Zr", "share": 0.4, "nitrogen": 0}, "what": "one periodic stack of amorphous Ga₀.₆Zr₀.₄O₁.₇ and Si(001), with two interfaces", "formula": "Ga28Zr19O96Si88", "method": "A stack is periodic, with two abrupt interfaces on Si(001), and has no native oxide, interlayer, hydrogen or fixed charge. The insulator has just enough extra anions to take the electrons of the faces' cut bonds. The insulator was melted and quenched between the faces by the learned potential PET-MAD, with every mass set to 25 u, under restraints that keep the channel whole, its back bonds free of anions, the anions apart and the film unpolarised. Then r²SCAN relaxed it for up to about eight steps at one k-point, with the channel's inner planes held, and lined up the two sides by the potentials at their atoms. The insulator's edges are medians over 6 cells of the glass alone, which PET-MAD quenched and r²SCAN relaxed. They are from PBE0 with 1/ε∞ of exact exchange, in one snapshot of PET-MAD's zero-point and 300 K vibrations. The channel's edges are HSE06's at r²SCAN's lattice, with the valence edge raised as spin–orbit coupling raises r²SCAN's. The code is our DFT code, but for the channel's lattice and spin–orbit shift and the glass's ε∞, which are VASP's.", "check_against_measurements": {"summary": "This method failed its check, against internal photoemission from one group on 12 channels and photoemission from seven groups on silicon. Between channels, a change in the insulator's conduction edge over the channel's valence edge was 0.68 eV off (root mean square), where 0.5 was allowed and predicting no change gives 0.70. A change of insulator was 0.69 eV off for electrons, against 0.64, and 0.87 for holes, against 0.92. Without silica, both were about twice as far off as predicting no change. Against internal photoemission, the conduction edges of insulators other than silica lay 0.5 eV too low on silicon, on average, and 0.5 eV too high on germanium. Barriers for holes were 0.7 eV too high on average, and Al₂O₃'s and HfO₂'s on silicon 0.9 to 2.3 eV too high. Nine of the alloy channels weren't compared, SiGe among them. The channel's gap, which the barrier for electrons subtracts, is unchecked, as are the density, the permittivity and the bonds.", "properties": {}}, "caveats": ["The potential feels no long-range field, and it sets where the ions near the interface end up, and so the interface's dipole. Melting eight pairs again in r²SCAN moved their mean barriers by up to 0.7 eV, and the standard errors leave that out.", "A stack has a gap if r²SCAN gives it over 0.3 eV at its one k-point. The others are averaged in, and the mean is unsound if they are the majority.", "By our own rule, a cell is partly crystallised if its cations' strongest Bragg peak is over half a perfect crystal's. Glassy ones have 0.15 to 0.4 of it, and some lie between.", "The hybrid's gaps of these glasses can miss those of real films by about 2 eV either way. Silica's is 9.9 eV against a measured 8.9 (Afanas'ev and Stesmans, 2000)."], "this_stack": {"electron_barrier_ev": -0.392, "hole_barrier_ev": 4.563, "r2scan_gap_at_one_k_point_ev": 0.177}, "mean_of_all_stacks": {"electron_barrier_ev": -0.024, "hole_barrier_ev": 4.195, "percent_with_a_gap": 70.0}, "partly_crystallised": false, "strongest_bragg_peak_of_the_cations": 0.216, "mean_atom_of_the_channel_faces": {"bonds_to_insulator_anions": 2.0, "bonds_to_insulator_cations": 0.0, "bonds_along_the_face": 0.0, "share_with_under_four_bonds": 0.0}, "largest_force_left_ev_angstrom": 0.126, "quench_ps": 14.4, "structure_from_learned_potential": {"lattice_angstrom": [[10.88, 0.0, 0.0], [0.0, 10.88, 0.0], [0.0, 0.0, 32.128]], "sites_fractional": [["Si", 0.9763, 0.9698, 0.4287], ["Si", 0.2664, 0.265, 0.4242], ["Si", 0.968, 0.4776, 0.4257], ["Si", 0.2681, 0.7692, 0.4243], ["Si", 0.4757, 0.9803, 0.4233], ["Si", 0.7659, 0.2625, 0.4234], ["Si", 0.4739, 0.4718, 0.4223], ["Si", 0.7707, 0.758, 0.4279], ["Si", 0.1193, 0.3736, 0.3842], ["Si", 0.3713, 0.1232, 0.3807], ["Si", 0.1201, 0.872, 0.3829], ["Si", 0.3715, 0.6221, 0.3822], ["Si", 0.623, 0.3701, 0.381], ["Si", 0.8766, 0.118, 0.3838], ["Si", 0.6272, 0.8707, 0.385], ["Si", 0.8723, 0.6228, 0.3814], ["Si", 0.9992, 0.2462, 0.3403], ["Si", 0.2447, 0.9979, 0.3393], ["Si", 0.9993, 0.747, 0.3393], ["Si", 0.2447, 0.4985, 0.34], ["Si", 0.4986, 0.2466, 0.3385], ["Si", 0.7479, 0.998, 0.3405], ["Si", 0.501, 0.7481, 0.3404], ["Si", 0.7465, 0.4991, 0.339], ["Si", 0.125, 0.125, 0.2963], ["Si", 0.375, 0.375, 0.2963], ["Si", 0.125, 0.625, 0.2963], ["Si", 0.375, 0.875, 0.2963], ["Si", 0.625, 0.125, 0.2963], ["Si", 0.875, 0.375, 0.2963], ["Si", 0.625, 0.625, 0.2963], ["Si", 0.875, 0.875, 0.2963], ["Si", 0.0, 0.0, 0.254], ["Si", 0.25, 0.25, 0.254], ["Si", 0.0, 0.5, 0.254], ["Si", 0.25, 0.75, 0.254], ["Si", 0.5, 0.0, 0.254], ["Si", 0.75, 0.25, 0.254], ["Si", 0.5, 0.5, 0.254], ["Si", 0.75, 0.75, 0.254], ["Si", 0.125, 0.375, 0.2116], ["Si", 0.375, 0.125, 0.2116], ["Si", 0.125, 0.875, 0.2116], ["Si", 0.375, 0.625, 0.2116], ["Si", 0.625, 0.375, 0.2116], ["Si", 0.875, 0.125, 0.2116], ["Si", 0.625, 0.875, 0.2116], ["Si", 0.875, 0.625, 0.2116], ["Si", 0.0, 0.25, 0.1693], ["Si", 0.25, 0.0, 0.1693], ["Si", 0.0, 0.75, 0.1693], ["Si", 0.25, 0.5, 0.1693], ["Si", 0.5, 0.25, 0.1693], ["Si", 0.75, 0.0, 0.1693], ["Si", 0.5, 0.75, 0.1693], ["Si", 0.75, 0.5, 0.1693], ["Si", 0.125, 0.125, 0.127], ["Si", 0.375, 0.375, 0.127], ["Si", 0.125, 0.625, 0.127], ["Si", 0.375, 0.875, 0.127], ["Si", 0.625, 0.125, 0.127], ["Si", 0.875, 0.375, 0.127], ["Si", 0.625, 0.625, 0.127], ["Si", 0.875, 0.875, 0.127], ["Si", 0.0003, 0.998, 0.0828], ["Si", 0.2454, 0.2572, 0.085], ["Si", 0.9955, 0.502, 0.0838], ["Si", 0.2554, 0.7493, 0.0848], ["Si", 0.4962, 0.0028, 0.0831], ["Si", 0.7528, 0.2509, 0.0819], ["Si", 0.5057, 0.4937, 0.0831], ["Si", 0.7447, 0.7586, 0.0844], ["Si", 0.1147, 0.3713, 0.0408], ["Si", 0.3786, 0.1448, 0.0428], ["Si", 0.1411, 0.8819, 0.0418], ["Si", 0.3758, 0.6173, 0.043], ["Si", 0.64, 0.3839, 0.0362], ["Si", 0.8727, 0.1195, 0.0385], ["Si", 0.6123, 0.8706, 0.039], ["Si", 0.8801, 0.644, 0.0435], ["Si", 0.0167, 0.224, 0.995], ["Si", 0.2422, 0.0362, 0.0004], ["Si", 0.0386, 0.736, 0.0013], ["Si", 0.2298, 0.5124, 0.0019], ["Si", 0.5255, 0.2403, 0.996], ["Si", 0.7196, 0.0144, 0.9978], ["Si", 0.505, 0.7199, 0.9953], ["Si", 0.7444, 0.5493, 0.9977], ["Zr", 0.2347, 0.4283, 0.7706], ["Zr", 0.527, 0.5456, 0.8327], ["O", 0.082, 0.3511, 0.8014], ["O", 0.2608, 0.989, 0.527], ["Ga", 0.3674, 0.7783, 0.9014], ["Zr", 0.6927, 0.2038, 0.5269], ["O", 0.5766, 0.1682, 0.7585], ["O", 0.2154, 0.0615, 0.7699], ["O", 0.0748, 0.9662, 0.6005], ["Ga", 0.7195, 0.4633, 0.6831], ["O", 0.8644, 0.127, 0.8732], ["O", 0.3705, 0.3688, 0.4336], ["O", 0.3585, 0.6898, 0.7159], ["O", 0.4511, 0.4518, 0.8831], ["O", 0.8176, 0.5865, 0.7057], ["O", 0.3388, 0.4119, 0.7118], ["Zr", 0.4397, 0.0824, 0.9171], ["Ga", 0.0714, 0.3535, 0.6938], ["Zr", 0.751, 0.154, 0.6469], ["O", 0.4091, 0.5968, 0.6302], ["O", 0.911, 0.8212, 0.6721], ["O", 0.4081, 0.5162, 0.7834], ["O", 0.9247, 0.6388, 0.6229], ["Ga", 0.8206, 0.5154, 0.904], ["Ga", 0.4981, 0.1642, 0.6039], ["O", 0.5066, 0.0337, 0.4689], ["Ga", 0.4366, 0.5411, 0.7262], ["Zr", 0.1653, 0.9455, 0.8203], ["O", 0.7298, 0.3609, 0.9178], ["O", 0.67, 0.22, 0.5977], ["O", 0.6233, 0.6307, 0.9842], ["O", 0.5729, 0.0728, 0.6515], ["O", 0.4733, 0.9177, 0.8899], ["Zr", 0.9187, 0.9104, 0.7333], ["Zr", 0.9892, 0.5963, 0.5286], ["O", 0.8371, 0.5469, 0.9582], ["O", 0.4601, 0.7075, 0.855], ["O", 0.4123, 0.9663, 0.8068], ["O", 0.1141, 0.1307, 0.84], ["O", 0.8092, 0.0627, 0.7135], ["O", 0.3468, 0.1752, 0.8786], ["Zr", 0.0709, 0.7649, 0.8987], ["Ga", 0.9304, 0.0559, 0.5829], ["Zr", 0.0492, 0.3252, 0.6031], ["Zr", 0.4072, 0.1152, 0.7673], ["O", 0.7349, 0.2972, 0.6934], ["O", 0.3166, 0.7472, 0.5603], ["O", 0.4837, 0.2654, 0.9472], ["O", 0.3728, 0.8741, 0.432], ["Ga", 0.2124, 0.8014, 0.5213], ["O", 0.8735, 0.864, 0.4406], ["O", 0.2873, 0.4511, 0.9608], ["Ga", 0.7594, 0.845, 0.6453], ["Zr", 0.9891, 0.6194, 0.6807], ["O", 0.9714, 0.424, 0.6547], ["O", 0.6117, 0.1335, 0.8915], ["O", 0.6909, 0.8727, 0.8428], ["Zr", 0.6536, 0.5498, 0.5086], ["O", 0.1079, 0.1695, 0.5568], ["O", 0.7301, 0.5963, 0.8621], ["O", 0.8424, 0.1064, 0.5392], ["O", 0.1519, 0.7276, 0.6547], ["Zr", 0.7883, 0.4359, 0.8121], ["O", 0.8108, 0.9893, 0.6213], ["O", 0.0031, 0.5392, 0.4703], ["O", 0.6705, 0.5574, 0.7846], ["O", 0.9653, 0.2709, 0.9507], ["O", 0.6534, 0.8397, 0.6924], ["Ga", 0.341, 0.2966, 0.6683], ["Ga", 0.5783, 0.3153, 0.8954], ["O", 0.3262, 0.1675, 0.7053], ["O", 0.4574, 0.3274, 0.6278], ["O", 0.4184, 0.8404, 0.6404], ["O", 0.052, 0.4548, 0.563], ["Ga", 0.5095, 0.9355, 0.6771], ["O", 0.127, 0.1245, 0.9861], ["O", 0.3239, 0.007, 0.9594], ["Ga", 0.775, 0.6109, 0.6009], ["O", 0.8086, 0.7979, 0.7705], ["O", 0.3383, 0.1062, 0.614], ["O", 0.1699, 0.5668, 0.807], ["O", 0.0799, 0.9747, 0.6942], ["O", 0.7249, 0.681, 0.468], ["O", 0.4165, 0.9551, 0.7238], ["O", 0.9907, 0.9983, 0.7821], ["Ga", 0.2956, 0.4926, 0.9067], ["O", 0.9787, 0.6083, 0.8836], ["O", 0.8113, 0.6041, 0.5449], ["O", 0.71, 0.1999, 0.4647], ["Ga", 0.522, 0.8612, 0.835], ["Zr", 0.6764, 0.7002, 0.7403], ["Ga", 0.3201, 0.7106, 0.6601], ["Ga", 0.868, 0.2637, 0.9055], ["O", 0.4315, 0.7513, 0.9537], ["O", 0.2142, 0.8811, 0.8774], ["O", 0.527, 0.5164, 0.4666], ["O", 0.8924, 0.8512, 0.8834], ["O", 0.0358, 0.7926, 0.8263], ["O", 0.5085, 0.152, 0.5449], ["O", 0.6088, 0.1147, 0.9878], ["O", 0.0631, 0.2191, 0.7277], ["Zr", 0.0066, 0.1864, 0.791], ["Ga", 0.0988, 0.6979, 0.7816], ["O", 0.6295, 0.3778, 0.8396], ["O", 0.687, 0.4824, 0.6268], ["O", 0.3175, 0.2729, 0.7959], ["O", 0.0227, 0.7391, 0.7334], ["O", 0.919, 0.5699, 0.8065], ["Zr", 0.7521, 0.9949, 0.89], ["Ga", 0.0657, 0.8724, 0.6484], ["O", 0.0181, 0.7987, 0.9559], ["O", 0.222, 0.2158, 0.4693], ["O", 0.7591, 0.9715, 0.9511], ["O", 0.5354, 0.7644, 0.7759], ["O", 0.8337, 0.2693, 0.7805], ["Ga", 0.7307, 0.192, 0.7414], ["Ga", 0.4463, 0.0099, 0.5202], ["Ga", 0.2174, 0.0531, 0.5821], ["O", 0.1854, 0.4036, 0.8727], ["O", 0.5491, 0.5769, 0.5617], ["Ga", 0.0503, 0.489, 0.8447], ["O", 0.7049, 0.3831, 0.5238], ["O", 0.9229, 0.1979, 0.6188], ["O", 0.0585, 0.7564, 0.5365], ["O", 0.2336, 0.8096, 0.7816], ["Ga", 0.1397, 0.1117, 0.5011], ["O", 0.5229, 0.8918, 0.5496], ["O", 0.9055, 0.391, 0.865], ["Ga", 0.1783, 0.0915, 0.7151], ["Zr", 0.8412, 0.7403, 0.8362], ["Zr", 0.4792, 0.7524, 0.584], ["O", 0.24, 0.6564, 0.9016], ["Ga", 0.519, 0.4822, 0.6116], ["O", 0.0359, 0.0173, 0.4722], ["Ga", 0.3834, 0.8193, 0.7565], ["O", 0.1801, 0.3062, 0.6489], ["O", 0.8648, 0.3714, 0.4367], ["O", 0.2228, 0.7323, 0.4702], ["Ga", 0.2327, 0.2541, 0.8487], ["O", 0.5871, 0.5547, 0.7046], ["O", 0.6753, 0.7458, 0.6105], ["O", 0.106, 0.4937, 0.7227], ["O", 0.129, 0.6195, 0.9904]]}, "structure_after_r2scan": {"lattice_angstrom": [[10.88, 0.0, 0.0], [0.0, 10.88, 0.0], [0.0, 0.0, 32.128]], "sites_fractional": [["Si", 0.9745, 0.9688, 0.4275], ["Si", 0.2677, 0.2652, 0.4233], ["Si", 0.9684, 0.4764, 0.423], ["Si", 0.2702, 0.7725, 0.4254], ["Si", 0.4766, 0.9824, 0.4226], ["Si", 0.7678, 0.2644, 0.4211], ["Si", 0.4707, 0.4737, 0.4203], ["Si", 0.7721, 0.7554, 0.4271], ["Si", 0.1204, 0.3723, 0.3836], ["Si", 0.3717, 0.1232, 0.3804], ["Si", 0.1213, 0.872, 0.3837], ["Si", 0.3693, 0.6254, 0.3822], ["Si", 0.6223, 0.3721, 0.3807], ["Si", 0.877, 0.1176, 0.3832], ["Si", 0.6267, 0.8696, 0.3857], ["Si", 0.8728, 0.6229, 0.3804], ["Si", 0.9995, 0.2458, 0.3397], ["Si", 0.2448, 0.9977, 0.3392], ["Si", 0.0005, 0.7479, 0.339], ["Si", 0.2449, 0.4991, 0.3396], ["Si", 0.4987, 0.2471, 0.3382], ["Si", 0.7472, 0.9968, 0.3403], ["Si", 0.5007, 0.7489, 0.3402], ["Si", 0.7465, 0.4992, 0.3384], ["Si", 0.125, 0.125, 0.2963], ["Si", 0.375, 0.375, 0.2963], ["Si", 0.125, 0.625, 0.2963], ["Si", 0.375, 0.875, 0.2963], ["Si", 0.625, 0.125, 0.2963], ["Si", 0.875, 0.375, 0.2963], ["Si", 0.625, 0.625, 0.2963], ["Si", 0.875, 0.875, 0.2963], ["Si", 0.0, 0.0, 0.254], ["Si", 0.25, 0.25, 0.254], ["Si", 0.0, 0.5, 0.254], ["Si", 0.25, 0.75, 0.254], ["Si", 0.5, 0.0, 0.254], ["Si", 0.75, 0.25, 0.254], ["Si", 0.5, 0.5, 0.254], ["Si", 0.75, 0.75, 0.254], ["Si", 0.125, 0.375, 0.2116], ["Si", 0.375, 0.125, 0.2116], ["Si", 0.125, 0.875, 0.2116], ["Si", 0.375, 0.625, 0.2116], ["Si", 0.625, 0.375, 0.2116], ["Si", 0.875, 0.125, 0.2116], ["Si", 0.625, 0.875, 0.2116], ["Si", 0.875, 0.625, 0.2116], ["Si", 0.0, 0.25, 0.1693], ["Si", 0.25, 0.0, 0.1693], ["Si", 0.0, 0.75, 0.1693], ["Si", 0.25, 0.5, 0.1693], ["Si", 0.5, 0.25, 0.1693], ["Si", 0.75, 0.0, 0.1693], ["Si", 0.5, 0.75, 0.1693], ["Si", 0.75, 0.5, 0.1693], ["Si", 0.125, 0.125, 0.127], ["Si", 0.375, 0.375, 0.127], ["Si", 0.125, 0.625, 0.127], ["Si", 0.375, 0.875, 0.127], ["Si", 0.625, 0.125, 0.127], ["Si", 0.875, 0.375, 0.127], ["Si", 0.625, 0.625, 0.127], ["Si", 0.875, 0.875, 0.127], ["Si", 0.0011, 0.9977, 0.0833], ["Si", 0.2469, 0.2561, 0.0846], ["Si", 0.9979, 0.5, 0.0842], ["Si", 0.256, 0.7487, 0.085], ["Si", 0.4974, 0.0021, 0.0832], ["Si", 0.7524, 0.2499, 0.0821], ["Si", 0.5055, 0.4935, 0.0833], ["Si", 0.7475, 0.7562, 0.0849], ["Si", 0.1165, 0.3715, 0.0402], ["Si", 0.3789, 0.1418, 0.0423], ["Si", 0.141, 0.8812, 0.0424], ["Si", 0.3763, 0.6173, 0.0429], ["Si", 0.6386, 0.3817, 0.0361], ["Si", 0.8742, 0.1194, 0.039], ["Si", 0.6178, 0.8711, 0.0398], ["Si", 0.8827, 0.6408, 0.0442], ["Si", 0.0175, 0.2235, 0.9961], ["Si", 0.2403, 0.0346, 0.0012], ["Si", 0.0379, 0.7358, 0.0027], ["Si", 0.2292, 0.5148, 0.0018], ["Si", 0.5247, 0.2369, 0.9959], ["Si", 0.7227, 0.0153, 0.9987], ["Si", 0.5157, 0.7182, 0.9991], ["Si", 0.7485, 0.5434, 0.9994], ["Zr", 0.2239, 0.4291, 0.7679], ["Zr", 0.5154, 0.5372, 0.8308], ["O", 0.0678, 0.3602, 0.7992], ["O", 0.2546, 0.9896, 0.5265], ["Ga", 0.39, 0.7607, 0.9048], ["Zr", 0.6815, 0.1973, 0.5225], ["O", 0.5651, 0.1828, 0.7548], ["O", 0.2142, 0.057, 0.7686], ["O", 0.0685, 0.9723, 0.6002], ["Ga", 0.711, 0.4659, 0.6821], ["O", 0.8575, 0.1291, 0.8732], ["O", 0.3709, 0.3693, 0.4341], ["O", 0.3458, 0.6935, 0.7148], ["O", 0.4393, 0.4512, 0.8814], ["O", 0.8109, 0.5853, 0.7058], ["O", 0.3286, 0.4133, 0.7092], ["Zr", 0.4238, 0.0793, 0.9158], ["Ga", 0.064, 0.3555, 0.6899], ["Zr", 0.7446, 0.157, 0.6441], ["O", 0.3983, 0.5933, 0.6308], ["O", 0.9052, 0.8278, 0.6714], ["O", 0.3976, 0.5152, 0.7808], ["O", 0.9054, 0.6474, 0.6242], ["Ga", 0.8121, 0.5109, 0.9053], ["Ga", 0.4913, 0.1619, 0.6027], ["O", 0.5099, 0.0423, 0.468], ["Ga", 0.4244, 0.5443, 0.7236], ["Zr", 0.1373, 0.9517, 0.8184], ["O", 0.7244, 0.3545, 0.918], ["O", 0.6612, 0.2223, 0.5962], ["O", 0.6289, 0.626, 0.9852], ["O", 0.5689, 0.0701, 0.6494], ["O", 0.4496, 0.913, 0.8868], ["Zr", 0.9049, 0.9126, 0.7318], ["Zr", 0.9772, 0.5991, 0.5241], ["O", 0.8391, 0.5392, 0.9588], ["O", 0.4701, 0.7013, 0.8553], ["O", 0.4296, 0.9701, 0.8027], ["O", 0.0994, 0.1419, 0.8363], ["O", 0.7985, 0.0657, 0.7128], ["O", 0.3342, 0.1754, 0.8769], ["Zr", 0.0658, 0.7737, 0.9009], ["Ga", 0.9238, 0.0584, 0.5811], ["Zr", 0.0424, 0.3282, 0.5991], ["Zr", 0.402, 0.1167, 0.7658], ["O", 0.7294, 0.2999, 0.6907], ["O", 0.2966, 0.7526, 0.5658], ["O", 0.4797, 0.2573, 0.9461], ["O", 0.3726, 0.8796, 0.436], ["Ga", 0.2036, 0.7999, 0.5223], ["O", 0.8728, 0.8629, 0.4408], ["O", 0.2847, 0.4555, 0.9595], ["Ga", 0.7562, 0.8429, 0.6426], ["Zr", 0.9815, 0.6222, 0.6798], ["O", 0.9657, 0.4293, 0.6512], ["O", 0.6007, 0.1233, 0.8903], ["O", 0.6859, 0.8691, 0.8444], ["Zr", 0.6452, 0.548, 0.5065], ["O", 0.1034, 0.1733, 0.5552], ["O", 0.7287, 0.5914, 0.8627], ["O", 0.834, 0.1087, 0.5381], ["O", 0.1427, 0.7317, 0.6534], ["Zr", 0.7806, 0.4361, 0.8137], ["O", 0.8053, 0.9898, 0.6193], ["O", 0.0065, 0.5397, 0.4676], ["O", 0.6631, 0.5538, 0.7854], ["O", 0.9655, 0.2699, 0.9513], ["O", 0.6522, 0.8364, 0.6911], ["Ga", 0.3315, 0.2951, 0.6663], ["Ga", 0.5752, 0.3051, 0.8956], ["O", 0.319, 0.1692, 0.7042], ["O", 0.4484, 0.3262, 0.626], ["O", 0.4152, 0.8389, 0.6396], ["O", 0.0392, 0.4594, 0.5602], ["Ga", 0.5084, 0.933, 0.6758], ["O", 0.1264, 0.1231, 0.9859], ["O", 0.3185, 0.0022, 0.9591], ["Ga", 0.7621, 0.6105, 0.5991], ["O", 0.8003, 0.7987, 0.7695], ["O", 0.3307, 0.1069, 0.6138], ["O", 0.1628, 0.5701, 0.8043], ["O", 0.0713, 0.979, 0.6937], ["O", 0.7327, 0.6754, 0.4682], ["O", 0.4138, 0.9565, 0.7217], ["O", 0.9776, 0.0089, 0.7791], ["Ga", 0.2871, 0.4963, 0.9057], ["O", 0.9771, 0.6173, 0.881], ["O", 0.802, 0.5966, 0.5446], ["O", 0.7119, 0.1991, 0.4624], ["Ga", 0.5192, 0.86, 0.8345], ["Zr", 0.6695, 0.6976, 0.74], ["Ga", 0.3108, 0.7131, 0.6583], ["Ga", 0.8679, 0.2628, 0.9068], ["O", 0.4505, 0.7571, 0.9561], ["O", 0.1706, 0.9079, 0.8761], ["O", 0.5194, 0.5261, 0.4647], ["O", 0.8903, 0.8519, 0.8825], ["O", 0.021, 0.795, 0.8203], ["O", 0.5019, 0.1394, 0.545], ["O", 0.6143, 0.1167, 0.9879], ["O", 0.0613, 0.2259, 0.7266], ["Zr", 0.9931, 0.197, 0.7881], ["Ga", 0.0999, 0.7041, 0.7788], ["O", 0.6207, 0.3732, 0.8405], ["O", 0.674, 0.4859, 0.6264], ["O", 0.3042, 0.276, 0.7945], ["O", 0.0176, 0.7423, 0.7317], ["O", 0.9094, 0.5686, 0.8057], ["Zr", 0.751, 0.9938, 0.8906], ["Ga", 0.0592, 0.8779, 0.6478], ["O", 0.0104, 0.8005, 0.9576], ["O", 0.2247, 0.2168, 0.4692], ["O", 0.7611, 0.9727, 0.9512], ["O", 0.5262, 0.7582, 0.7737], ["O", 0.82, 0.2734, 0.7792], ["Ga", 0.7204, 0.1976, 0.7387], ["Ga", 0.4385, 0.0041, 0.5165], ["Ga", 0.2115, 0.0567, 0.5805], ["O", 0.1767, 0.4098, 0.871], ["O", 0.536, 0.575, 0.5608], ["Ga", 0.042, 0.4954, 0.8431], ["O", 0.6859, 0.3783, 0.5219], ["O", 0.9163, 0.2007, 0.6168], ["O", 0.0478, 0.7568, 0.536], ["O", 0.2327, 0.8153, 0.7839], ["Ga", 0.1362, 0.1132, 0.4987], ["O", 0.5088, 0.8761, 0.543], ["O", 0.9009, 0.3937, 0.8663], ["Ga", 0.1723, 0.0928, 0.7149], ["Zr", 0.8386, 0.7369, 0.8365], ["Zr", 0.4683, 0.75, 0.5823], ["O", 0.2453, 0.6685, 0.9008], ["Ga", 0.5072, 0.4812, 0.61], ["O", 0.0317, 0.0161, 0.4721], ["Ga", 0.3774, 0.8251, 0.7557], ["O", 0.172, 0.3063, 0.6458], ["O", 0.8646, 0.3728, 0.4368], ["O", 0.2255, 0.7321, 0.4718], ["Ga", 0.2223, 0.2582, 0.8474], ["O", 0.5791, 0.5534, 0.7054], ["O", 0.6649, 0.7486, 0.6081], ["O", 0.0972, 0.4955, 0.7194], ["O", 0.1296, 0.6224, 0.9888]]}, "definitions": "The barrier for holes is the channel's valence edge less the insulator's, and that for electrons is the insulator's conduction edge less the channel's. By our own rule, the glass's valence edge passes over one filled level for every 20 anions, which in oxides usually puts it 0.2 to 0.7 eV under the highest, and with nitrogen can put it further. Its conduction edge passes over up to as many empty levels that are spread over fewer than ten atoms.", "run_times": ["r²SCAN and HSE06 on the channel's crystal in our DFT code (8 atoms): 26 s on 16 vCPUs (Intel Xeon).", "melt, quench and vibrations of the glass with PET-MAD, 6 runs (108 atoms): 845 to 2,530 s each on 4 vCPUs (AMD EPYC, Intel Xeon).", "r²SCAN relaxation of the glass in our DFT code, 6 runs (108 atoms): 100 to 278 s each on 16 vCPUs (AMD EPYC, Intel Xeon).", "levels of the glass in our DFT code, once with HSE06 and twice with dielectric-dependent PBE0, 6 runs (108 atoms): 224 to 487 s each on 16 vCPUs (AMD EPYC, Intel Xeon).", "melt and quench of the insulator on the channel with PET-MAD, 10 runs (231 atoms): 720 to 1,363 s each on 16 vCPUs (AMD EPYC, Intel Xeon).", "r²SCAN relaxation of the stack in our DFT code, 10 runs (231 atoms): 115 to 566 s each on 16 vCPUs (AMD EPYC, Intel Xeon)."]}